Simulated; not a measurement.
{"formula": "Ca2CrNbO6", "space_group": "P2_1/c", "property": "relaxed structure and formation energy", "method": {"name": "r²SCAN+U (U = 1 eV on Cr)", "program": "dft", "known_error": "On oxides and halides with a U in our tests, it missed measured formation enthalpies by 0.03 eV per atom and volumes by 1% on average. Its competing phases and elements may have used any of our builds. Put on one zero, their energies agreed within 0.13 meV per atom in nine of ten, but about one magnetic run in fifty ended in another state."}, "notes": ["A learned potential took the relaxation's first steps, and DFT finished it. No distortion of lower symmetry was looked for, except any that an order of spins or orbitals brings, so the crystal may be unstable against one.", "The hull is built from a list of measured and predicted phases of these elements, in the same method. Most of those were relaxed by a learned potential and then loosely by DFT, which in a few left the potential's cell as it was.", "The energies of the metals with a U, and of O₂, F₂ and Cl₂, each have a shift that is fitted to measured formation enthalpies.", "A label such as O1 counts that element's sites, in the structure's order.", "The formation energy is relative to fcc Ca, Cr's fitted energy, bcc Nb and O₂'s fitted energy.", "Our list of phases has no other structure of this formula, so none was compared.", "In our tests on oxides, the gap in r²SCAN with a U missed measured ones by 0.5 eV on average, and was about as often too wide as too narrow.", "r²SCAN+U can choose the wrong magnetic order, or give one to a crystal that really has none."], "values": {"formation_energy_eV_per_atom": -3.129, "energy_above_hull_meV_per_atom": 0, "band_gap_eV": 2.46, "gap_is_direct": false, "least_direct_gap_eV": 2.53, "density_g_per_cm3": 4.65, "volume_Å3_per_atom": 11.47, "magnetic_order": "antiferromagnetic", "kind_of_order_is_decided_in_this_method": true, "net_moment_μB_per_formula_unit": 0.0, "dimensions_of_bonding": 3, "is_polar": false, "nearest_neighbours_Å": {"Cr–O": 1.98, "Nb–O": 1.98, "Ca–O": 2.34}, "neighbours": {"Ca": "8 O at 2.34 to 2.72 Å [2 more O at 3.12 to 3.18 Å]", "Cr": "6 O (2 at 1.98 and 4 at 1.99 Å) [CrO₆ octahedron]", "Nb": "6 O (4 at 1.98 and 2 at 1.99 Å) [NbO₆ octahedron]", "O1": "1 Nb at 1.98 Å, 1 Cr at 1.99 Å (Nb–O–Cr 153°) and 3 Ca (1 at 2.36, 1 at 2.60 and 1 at 2.68 Å)", "O2": "1 Nb at 1.99 Å, 1 Cr at 1.99 Å (Nb–O–Cr 152°) and 3 Ca (1 at 2.37, 1 at 2.58 and 1 at 2.72 Å)", "O3": "1 Nb at 1.98 Å, 1 Cr at 1.98 Å (Nb–O–Cr 152°) and 2 Ca at 2.34 and 2.43 Å"}, "shortest_distances_of_other_pairs_Å": {"Ca–Cr": 3.15, "Ca–Nb": 3.17, "Ca–Ca": 3.78, "Cr–Nb": 3.85}, "lowest_mixture_of_other_formulas": [{"formula": "Ca4Nb2O9", "space_group": "P2_1/c", "share_of_atoms": 0.375, "formation_energy_eV_per_atom": -3.332, "structure_is_from": "the Materials Project"}, {"formula": "CaCr2O4", "space_group": "Pnma", "share_of_atoms": 0.35, "formation_energy_eV_per_atom": -2.708, "structure_is_from": "the Materials Project"}, {"formula": "Ca2Nb2O7", "space_group": "P2_1", "share_of_atoms": 0.275, "formation_energy_eV_per_atom": -3.294, "structure_is_from": "the Materials Project"}], "energy_above_that_mixture_meV_per_atom": -25}, "structure": {"cell": {"a": 5.403, "b": 5.518, "c": 9.39, "beta": 124.93}, "sites": [["Ca", "4e", 0.2382, 0.0462, 0.7486], ["Cr", "2a", 0, 0, 0], ["Nb", "2d", 0.5, 0, 0.5], ["O", "4e", 0.1634, 0.2069, 0.4573], ["O", "4e", 0.2494, 0.7084, 0.4551], ["O", "4e", 0.3339, 0.0234, 0.25]], "relaxed_in": "r²SCAN+U (U = 1 eV on Cr)", "before_relaxation": {"source": "a calculated one from the Open Quantum Materials Database", "space_group": "P2_1/c", "cell": {"a": 5.409, "b": 5.552, "c": 9.421, "beta": 124.93}, "sites": [["Ca", "4e", 0.2377, 0.0482, 0.7493], ["Cr", "2a", 0, 0, 0], ["Nb", "2d", 0.5, 0, 0.5], ["O", "4e", 0.1559, 0.2049, 0.4532], ["O", "4e", 0.2493, 0.7053, 0.452], ["O", "4e", 0.3404, 0.0255, 0.2495]]}}, "notes_on_the_results": {"notes": ["Through its 8 O, Ca shares faces with 1 Cr and 1 Nb, edges with 4 Ca, 2 Cr and 2 Nb, and corners with 6 Ca, 1 Cr and 1 Nb. Through its 6 O, Cr shares faces with 2 Ca, edges with 4 Ca, and corners with 2 Ca and 6 Nb. Through its 6 O, Nb shares faces with 2 Ca, edges with 4 Ca, and corners with 2 Ca and 6 Cr.", "The relaxed crystal is itself among the listed phases, one from our own calculations.", "Occupations of the d shells' natural orbitals, out of 1 for each spin, with U = 1 eV on Cr: Cr, majority 0.98 × 3, 0.30 × 2 and minority 0.24 × 2, 0.11, 0.10, 0.09.", "The band gap is indirect, from the zone-boundary point k = (0.5, 0.5, 0) to Γ. The least direct gap lies at the zone-boundary point k = (0.5, 0.5, −0.5). Here k is in the reciprocal axes of the conventional cell."]}, "run_times": {"relaxation_and_ground_state": ["r²SCAN+U single point, 6 runs (20 atoms): from 13 s (36 k-points, light settings) to 19 s (36 k-points, spin-polarised) on 4 vCPUs (AMD EPYC), summing to 1.7 min.", "r²SCAN+U single point, 9 runs (spin-polarised): from 7 s (20 atoms, 36 k-points, light settings) to 26 s (20 atoms, 200 k-points) on 16 vCPUs (AMD EPYC), summing to 2.4 min.", "r²SCAN+U relaxation (20 atoms, 36 k-points, spin-polarised, 6 steps): 9 s on 16 vCPUs (AMD EPYC).", "r²SCAN+U single point with band energies, 3 runs (20 atoms, 200 k-points, spin-polarised): from 33 s (bands at 51 k-points) to 36 s (bands at 153 k-points) on 16 vCPUs (AMD EPYC), summing to 1.7 min.", "Together these used 75 vCPU-minutes."]}}